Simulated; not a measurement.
{"formula": "NiCl2·4H2O", "space_group": "P2_1/c", "property": "altermagnetism and spin splitting", "method": {"name": "r²SCAN+U+rVV10 (U = 2.4 eV on Ni)", "program": "dft", "known_error": "Its classing of a given order agreed with a second analysis for all 137 antiferromagnets in our tests, so it is as sure as the calculated order and structure."}, "notes": ["The remaining notes are on the crystal's structure and ground state.", "In our tests on oxides of divalent Mn or Ni, the gap in r²SCAN with a U was mostly too narrow, by up to 1.8 eV.", "r²SCAN+U+rVV10 can choose the wrong magnetic order, or give one to a crystal that really has none."], "structure": {"cell": {"a": 5.888, "b": 9.086, "c": 11.396, "beta": 110.08}, "sites": [["Ni", "4e", 0.249, 0.1683, 0.2397], ["O", "4e", 0.0301, 0.6176, 0.1939], ["O", "4e", 0.1688, 0.5233, 0.6395], ["O", "4e", 0.4834, 0.0354, 0.3712], ["O", "4e", 0.4878, 0.7274, 0.3331], ["H", "4e", 0.0056, 0.1576, 0.3907], ["H", "4e", -0.0064, 0.0613, 0.9011], ["H", "4e", 0.0382, 0.5111, 0.1811], ["H", "4e", 0.2821, 0.5715, 0.6065], ["H", "4e", 0.3254, 0.688, 0.288], ["H", "4e", 0.3759, 0.5668, 0.0598], ["H", "4e", 0.4721, 0.1947, 0.0799], ["H", "4e", 0.5037, 0.0696, 0.6447], ["Cl", "4e", 0.0285, 0.6929, 0.9287], ["Cl", "4e", 0.3528, 0.1339, 0.8863]], "relaxed_in": "r²SCAN+U+rVV10 (U = 2.4 eV on Ni)", "starting_structure": "a calculated one from the Materials Project"}, "values": {"is_altermagnet": false, "largest_spin_moment_within_a_sphere_μB": 1.71, "best_other_order_less_best_altermagnet_meV_per_magnetic_atom": -0.6}, "ground_state": {"method": "r²SCAN+U+rVV10", "program": "dft", "energy_above_hull_meV_per_atom": 0, "magnetic_order": "antiferromagnetic"}, "notes_on_the_results": {"notes": ["In the calculated order, spins are parallel out to 5.46 Å, and opposed in half of the Ni–Ni pairs at 5.89 Å and in all at 6.07 Å. The real crystal's pattern can be another.", "It isn't an altermagnet, since an inversion takes one spin's atoms to the other's, which makes the two spins' bands the same at every k-point. Of the orders that were searched, the best altermagnet lies 0.6 meV per Ni higher. That compares the best order of each sort on the structure and k-points of the search's rougher runs, and so leaves out what each gains by relaxing."]}}